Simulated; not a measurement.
{"material": "amorphous Si₅₄Ca₂₇La₁₉ oxide", "family": "silicate glasses and oxynitrides", "design": {"base": "Si", "second": "Ca", "second_percent": 27, "third": "La", "third_percent": 19, "fourth": null, "fourth_percent": 0, "nitrogen": 0}, "nominal_atomic_percent": {"Ca": 10.25, "La": 7.21, "O": 62.05, "Si": 20.49}, "method": "One cell of this glass, which learned potentials quenched from the melt and DFT then relaxed. One cell's values scatter about the glass's. Springs kept the hot anions from pairing. So fast a quench leaves more disorder than a real glass has, and the composition may really crystallise or unmix. VASP then calculated the cells in r²SCAN+rVV10 at one k-point, without spin. A cell counts as relaxed if no force is over 0.15 eV/Å. A learned potential proposes how the ions follow a strain or a field, and directions in which it slides are pinned. That can leave one cell's modulus a fifth too high. The moduli are Voigt's averages, an upper bound. Neighbours are counted within 1.32 times the cation's usual distance to its three nearest anions, and their means are over the cations. The mean bond length averages each kind of bond's median. The formation energy is from the elements' crystals and molecules, whose runs had their own cutoff and k-meshes, with no correction. The electrons' responses are plain r²SCAN's. The spectrum is of independent electrons on a finer mesh, with the empty bands raised by HSE06's shift. Tauc's line is fitted where α is 30,000 to 200,000 per cm, and no gap is given where it ends well below the cells' lowest transitions. The index is at 633 nm, from ε∞ in a finite field, with that spectrum's dispersion.", "check_against_measurements": {"summary": "Against measurements on dense films and bulk glasses of oxides and oxynitrides, this method's mean error, and its root-mean-square error in a change, were: density 1% low and 5% (45 cases); Young's modulus 18% low and 21% (29 cases); index 1% high and 3% (34 cases); dielectric constant κ 3% low and 37% (76 cases); Tauc gap 13% low and 23% (31 cases, and 1 with no value). Over amorphous materials of all sorts, they were 1% high and 2% for 50 bond lengths, and 1% high and 13% for 53 coordination numbers. No formation energy or thermal conductivity was compared.", "properties": {"density": {"bar": "met", "least_change_taken_as_resolved": "12%"}, "Young's modulus": {"bar": "missed, with an error in a change of 21% (23% among films), against a bar of 11% and 64% for predicting no change", "least_change_taken_as_resolved": "26%"}, "refractive index": {"bar": "missed, with an error in a change of 4.1% among films, against a bar of 3.5% and 19% for predicting no change", "least_change_taken_as_resolved": "7%"}, "dielectric constant κ": {"bar": "missed, with an error in a change of 37% (45% among films), against a bar of 15% and 90% for predicting no change", "least_change_taken_as_resolved": "45%"}, "Tauc gap": {"bar": "missed, with an error in a change of 23%, against a bar of 9% and 39% for predicting no change", "least_change_taken_as_resolved": "26%"}, "mean bond length": {"bar": "missed, with an error in a change of 2.7% among films, against a bar of 2% and 22% for predicting no change", "least_change_taken_as_resolved": "4%"}, "mean coordination number": {"bar": "missed, with an error in a change of 13% (15% among films), against a bar of 10% and 69% for predicting no change", "least_change_taken_as_resolved": "17%"}}}, "atoms_in_the_cell": {"Ca": 11, "La": 6, "O": 62, "Si": 21}, "density_g_per_cm3": 3.385, "youngs_modulus_gpa": 81.045, "mean_coordination": 5.211, "mean_bond_length_angstrom": 2.091, "formation_energy_ev_per_atom": -3.268, "static_dielectric_constant": 8.933, "refractive_index": 1.673, "tauc_gap_ev": 6.551, "bulk_modulus_gpa": 64.148, "shear_modulus_gpa": 31.427, "electronic_dielectric_constant": 2.756, "hse06_gap_between_levels_at_gamma_ev": 5.762, "failures": [], "structure_from_the_learned_potential": {"cubic_cell_side_angstrom": 11.223, "positions_angstrom": {"Ca": [[5.231, 6.914, 6.929], [8.686, 0.582, 10.113], [1.464, 3.606, 10.889], [3.411, 9.435, 8.688], [1.135, 5.774, 4.933], [0.694, 0.879, 8.905], [11.023, 9.555, 6.552], [3.307, 8.294, 1.105], [10.588, 6.305, 8.7], [1.997, 0.699, 4.262], [9.14, 6.953, 5.174]], "La": [[7.772, 3.896, 7.123], [6.649, 7.627, 10.6], [0.144, 6.601, 1.054], [4.061, 3.869, 4.878], [0.333, 10.681, 1.204], [6.978, 5.63, 2.589]], "O": [[8.489, 3.176, 10.822], [1.718, 5.315, 8.922], [1.859, 2.886, 7.852], [6.857, 5.242, 0.231], [10.721, 10.408, 10.005], [4.354, 0.44, 11.186], [8.619, 8.987, 3.807], [5.355, 4.488, 7.269], [7.627, 6.298, 6.865], [8.481, 6.99, 9.367], [1.46, 8.242, 2.53], [8.905, 0.361, 3.18], [0.079, 7.831, 4.829], [3.005, 5.797, 3.768], [2.714, 4.993, 6.438], [10.807, 2.53, 9.836], [11.143, 7.711, 10.298], [4.902, 6.744, 2.036], [9.373, 8.12, 7.163], [3.398, 1.85, 5.906], [6.239, 2.668, 0.676], [6.662, 10.672, 4.12], [9.259, 4.371, 8.623], [0.186, 4.986, 6.879], [2.687, 0.335, 8.001], [6.647, 8.295, 8.207], [1.78, 9.444, 10.861], [11.147, 1.832, 2.808], [3.634, 2.555, 1.228], [10.61, 4.964, 10.733], [1.993, 3.001, 3.885], [4.362, 2.324, 8.375], [8.818, 2.94, 2.838], [3.992, 4.583, 9.733], [8.471, 1.467, 7.746], [6.4, 3.581, 9.395], [5.471, 6.114, 4.561], [10.066, 8.782, 1.484], [4.14, 10.733, 4.323], [1.086, 9.055, 8.306], [4.21, 8.946, 6.5], [9.308, 6.667, 2.849], [5.354, 3.889, 2.828], [8.345, 4.69, 4.768], [8.797, 10.904, 5.684], [2.482, 6.306, 11.176], [9.246, 2.354, 5.447], [2.052, 9.442, 5.044], [10.839, 4.094, 4.07], [0.229, 10.331, 3.662], [2.537, 0.214, 2.005], [4.051, 8.259, 3.899], [5.279, 10.15, 1.881], [1.802, 1.353, 10.999], [5.328, 1.354, 2.861], [7.49, 7.903, 1.573], [0.814, 4.23, 1.749], [4.782, 9.132, 10.779], [9.672, 1.028, 0.856], [6.919, 10.661, 10.94], [10.888, 0.609, 6.824], [3.894, 7.082, 8.923]], "Si": [[8.034, 7.526, 7.901], [5.135, 2.64, 1.865], [0.688, 3.306, 3.027], [9.559, 1.557, 2.329], [9.811, 3.752, 10.012], [5.432, 10.468, 0.233], [3.689, 9.315, 5.064], [3.112, 1.768, 7.476], [9.377, 1.026, 6.498], [1.592, 4.489, 7.478], [0.534, 9.124, 9.826], [4.319, 6.694, 3.54], [9.322, 3.523, 4.299], [0.913, 8.897, 3.902], [6.973, 3.741, 10.926], [3.057, 1.069, 0.731], [8.26, 10.541, 4.2], [8.878, 8.173, 2.339], [3.057, 5.978, 9.709], [5.348, 11.009, 3.251], [4.938, 3.793, 8.669]]}}, "structure_relaxed_by_dft": {"cubic_cell_side_angstrom": 11.189, "positions_angstrom": {"Ca": [[5.214, 6.878, 6.907], [8.658, 0.549, 10.057], [1.475, 3.599, 10.858], [3.402, 9.387, 8.657], [1.132, 5.774, 4.915], [0.693, 0.885, 8.879], [11.004, 9.525, 6.542], [3.294, 8.269, 1.107], [10.556, 6.297, 8.669], [1.98, 0.699, 4.27], [9.119, 6.926, 5.172]], "La": [[7.742, 3.872, 7.1], [6.63, 7.627, 10.576], [0.154, 6.576, 1.064], [4.054, 3.864, 4.873], [0.335, 10.665, 1.194], [6.963, 5.626, 2.587]], "O": [[8.477, 3.152, 10.79], [1.7, 5.301, 8.896], [1.869, 2.874, 7.824], [6.855, 5.222, 0.24], [10.682, 10.37, 9.935], [4.36, 0.456, 11.153], [8.605, 8.959, 3.81], [5.325, 4.435, 7.24], [7.597, 6.281, 6.852], [8.449, 6.984, 9.348], [1.453, 8.226, 2.522], [8.857, 0.375, 3.165], [0.07, 7.813, 4.815], [2.99, 5.775, 3.742], [2.712, 5.008, 6.426], [10.802, 2.538, 9.799], [11.097, 7.681, 10.276], [4.885, 6.736, 2.009], [9.347, 8.109, 7.147], [3.42, 1.842, 5.889], [6.229, 2.647, 0.686], [6.637, 10.63, 4.13], [9.226, 4.373, 8.598], [0.175, 4.967, 6.844], [2.663, 0.307, 7.967], [6.615, 8.292, 8.173], [1.769, 9.42, 10.827], [11.103, 1.836, 2.779], [3.619, 2.562, 1.224], [10.574, 4.957, 10.714], [1.985, 2.984, 3.893], [4.356, 2.27, 8.381], [8.775, 2.952, 2.8], [3.962, 4.54, 9.706], [8.478, 1.478, 7.727], [6.385, 3.566, 9.373], [5.454, 6.111, 4.546], [10.042, 8.778, 1.482], [4.117, 10.703, 4.33], [1.093, 8.972, 8.274], [4.182, 8.887, 6.483], [9.298, 6.645, 2.844], [5.346, 3.888, 2.834], [8.293, 4.682, 4.745], [8.782, 10.876, 5.678], [2.473, 6.286, 11.149], [9.226, 2.35, 5.411], [2.027, 9.425, 5.034], [10.8, 4.099, 4.046], [0.207, 10.32, 3.649], [2.541, 0.21, 2.006], [4.016, 8.24, 3.87], [5.26, 10.12, 1.882], [1.796, 1.344, 10.96], [5.303, 1.357, 2.874], [7.464, 7.888, 1.585], [0.838, 4.226, 1.743], [4.745, 9.106, 10.743], [9.629, 1.014, 0.831], [6.909, 10.579, 10.905], [10.894, 0.622, 6.78], [3.897, 7.043, 8.895]], "Si": [[8.003, 7.518, 7.878], [5.12, 2.637, 1.87], [0.691, 3.3, 3.018], [9.512, 1.56, 2.3], [9.788, 3.746, 9.979], [5.415, 10.433, 0.235], [3.662, 9.281, 5.052], [3.111, 1.742, 7.455], [9.378, 1.036, 6.47], [1.584, 4.473, 7.45], [0.529, 9.083, 9.789], [4.302, 6.678, 3.514], [9.282, 3.524, 4.269], [0.893, 8.883, 3.887], [6.965, 3.717, 10.9], [3.052, 1.07, 0.73], [8.239, 10.513, 4.195], [8.86, 8.156, 2.341], [3.045, 5.949, 9.683], [5.325, 10.975, 3.258], [4.919, 3.747, 8.654]]}}, "run_times": ["melt and quench on the learned potential PET-MAD-S 1.6 (with VASP's single points, to correct its pressure), 6 runs (100 to 103 atoms): 8,041 to 8,543 s each on 4 vCPUs (AMD EPYC).", "r²SCAN+rVV10 relaxation in VASP, 6 runs (100 to 103 atoms): 540 to 758 s each on 16 vCPUs (AMD EPYC, Intel Xeon).", "r²SCAN response to a field in VASP, 4 runs (100 to 103 atoms): 1,873 to 4,536 s each on 16 vCPUs (AMD EPYC, Intel Xeon).", "r²SCAN+rVV10 force constants in VASP, 4 runs (100 to 103 atoms): 910 to 1,222 s each on 16 vCPUs (AMD EPYC, Intel Xeon).", "r²SCAN+rVV10 elastic constants in VASP, 6 runs (100 to 103 atoms): 1,227 to 2,300 s each on 16 vCPUs (AMD EPYC, Intel Xeon).", "HSE06 levels in VASP, 4 runs (100 to 103 atoms): 261 to 547 s each on 16 vCPUs (AMD EPYC, Intel Xeon).", "r²SCAN optical spectrum in VASP, 4 runs (100 to 103 atoms): 1,043 to 1,372 s each on 16 vCPUs (AMD EPYC)."]}